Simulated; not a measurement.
{"material": "amorphous Hf₀.₉Si₀.₁O₂ on Ge₇Sn", "family": "amorphous insulators on silicon, germanium and other cubic channels", "design": {"channel": "Ge7Sn", "host": "Hf", "guest": "Si", "share": 0.1, "nitrogen": 0}, "what": "one periodic stack of amorphous Hf₀.₉Si₀.₁O₂ and Ge₇Sn(001), with two interfaces", "formula": "Hf39Sn12Ge76O102Si4", "method": "A stack is periodic, with two abrupt interfaces on Ge₇Sn(001), and has no native oxide, interlayer, hydrogen or fixed charge. The insulator has just enough extra anions to take the electrons of the faces' cut bonds. The channel is an unstrained, ordered cell of eight atoms, and not a random alloy. The insulator was melted and quenched between the faces by the learned potential PET-MAD, with every mass set to 25 u, under restraints that keep the channel whole, its back bonds free of anions, the anions apart and the film unpolarised. Then r²SCAN relaxed it for up to about eight steps at one k-point, with the channel's inner planes held, and lined up the two sides by the potentials at their atoms. The insulator's edges are medians over 6 cells of the glass alone, which PET-MAD quenched and r²SCAN relaxed. They are from PBE0 with 1/ε∞ of exact exchange, in one snapshot of PET-MAD's zero-point and 300 K vibrations. The channel's edges are HSE06's at r²SCAN's lattice, with the valence edge raised as spin–orbit coupling raises r²SCAN's. The code is our DFT code, but for the channel's lattice and spin–orbit shift and the glass's ε∞, which are VASP's.", "check_against_measurements": {"summary": "This method failed its check, against internal photoemission from one group on 12 channels and photoemission from seven groups on silicon. Between channels, a change in the insulator's conduction edge over the channel's valence edge was 0.68 eV off (root mean square), where 0.5 was allowed and predicting no change gives 0.70. A change of insulator was 0.69 eV off for electrons, against 0.64, and 0.87 for holes, against 0.92. Without silica, both were about twice as far off as predicting no change. Against internal photoemission, the conduction edges of insulators other than silica lay 0.5 eV too low on silicon, on average, and 0.5 eV too high on germanium. Barriers for holes were 0.7 eV too high on average, and Al₂O₃'s and HfO₂'s on silicon 0.9 to 2.3 eV too high. Nine of the alloy channels weren't compared, SiGe among them. The channel's gap, which the barrier for electrons subtracts, is unchecked, as are the density, the permittivity and the bonds.", "properties": {}}, "caveats": ["The potential feels no long-range field, and it sets where the ions near the interface end up, and so the interface's dipole. Melting eight pairs again in r²SCAN moved their mean barriers by up to 0.7 eV, and the standard errors leave that out.", "A stack has a gap if r²SCAN gives it over 0.3 eV at its one k-point. The others are averaged in, and the mean is unsound if they are the majority.", "By our own rule, a cell is partly crystallised if its cations' strongest Bragg peak is over half a perfect crystal's. Glassy ones have 0.15 to 0.4 of it, and some lie between.", "The hybrid's gaps of these glasses can miss those of real films by about 2 eV either way. Silica's is 9.9 eV against a measured 8.9 (Afanas'ev and Stesmans, 2000)."], "caution": "Some of these results are doubtful; see the notes after them.", "this_stack": {"electron_barrier_ev": 3.583, "hole_barrier_ev": 2.879, "r2scan_gap_at_one_k_point_ev": 0.504}, "mean_of_all_stacks": {"electron_barrier_ev": 3.35, "hole_barrier_ev": 3.111, "percent_with_a_gap": 70.0}, "partly_crystallised": false, "strongest_bragg_peak_of_the_cations": 0.22, "mean_atom_of_the_channel_faces": {"bonds_to_insulator_anions": 2.0, "bonds_to_insulator_cations": 0.0, "bonds_along_the_face": 0.0, "share_with_under_four_bonds": 0.062}, "largest_force_left_ev_angstrom": 0.064, "quench_ps": 13.8, "structure_from_learned_potential": {"lattice_angstrom": [[11.592, 0.0, 0.0], [0.0, 11.592, 0.0], [0.0, 0.0, 32.146]], "sites_fractional": [["Ge", 0.0328, 0.0186, 0.4479], ["Ge", 0.2249, 0.2398, 0.4738], ["Ge", 0.0404, 0.4916, 0.4552], ["Ge", 0.2503, 0.7484, 0.4583], ["Ge", 0.4796, 0.9646, 0.4559], ["Ge", 0.7634, 0.2122, 0.4586], ["Ge", 0.5559, 0.5181, 0.456], ["Ge", 0.7324, 0.7529, 0.451], ["Ge", 0.147, 0.3565, 0.4075], ["Sn", 0.3689, 0.1375, 0.4158], ["Ge", 0.1367, 0.8704, 0.4079], ["Sn", 0.383, 0.6123, 0.4126], ["Ge", 0.6392, 0.3614, 0.4117], ["Sn", 0.8869, 0.1229, 0.3995], ["Ge", 0.6162, 0.8731, 0.4038], ["Sn", 0.8836, 0.6186, 0.4136], ["Ge", 0.012, 0.2627, 0.3586], ["Ge", 0.2544, 0.0004, 0.3631], ["Ge", 0.0048, 0.752, 0.3635], ["Ge", 0.25, 0.4953, 0.3622], ["Ge", 0.5055, 0.2523, 0.3642], ["Ge", 0.7425, 0.9933, 0.3599], ["Ge", 0.4969, 0.7469, 0.3607], ["Ge", 0.7514, 0.4933, 0.3636], ["Ge", 0.125, 0.125, 0.317], ["Ge", 0.375, 0.375, 0.317], ["Ge", 0.125, 0.625, 0.317], ["Ge", 0.375, 0.875, 0.317], ["Ge", 0.625, 0.125, 0.317], ["Ge", 0.875, 0.375, 0.317], ["Ge", 0.625, 0.625, 0.317], ["Ge", 0.875, 0.875, 0.317], ["Ge", 0.0041, 0.9959, 0.2734], ["Ge", 0.2459, 0.2541, 0.2734], ["Ge", 0.0041, 0.4959, 0.2734], ["Ge", 0.2459, 0.7541, 0.2734], ["Ge", 0.5041, 0.9959, 0.2734], ["Ge", 0.7459, 0.2541, 0.2734], ["Ge", 0.5041, 0.4959, 0.2734], ["Ge", 0.7459, 0.7541, 0.2734], ["Ge", 0.125, 0.375, 0.2269], ["Sn", 0.375, 0.125, 0.2269], ["Ge", 0.125, 0.875, 0.2269], ["Sn", 0.375, 0.625, 0.2269], ["Ge", 0.625, 0.375, 0.2269], ["Sn", 0.875, 0.125, 0.2269], ["Ge", 0.625, 0.875, 0.2269], ["Sn", 0.875, 0.625, 0.2269], ["Ge", 0.0041, 0.2541, 0.1803], ["Ge", 0.2459, 0.9959, 0.1803], ["Ge", 0.0041, 0.7541, 0.1803], ["Ge", 0.2459, 0.4959, 0.1803], ["Ge", 0.5041, 0.2541, 0.1803], ["Ge", 0.7459, 0.9959, 0.1803], ["Ge", 0.5041, 0.7541, 0.1803], ["Ge", 0.7459, 0.4959, 0.1803], ["Ge", 0.125, 0.125, 0.1367], ["Ge", 0.375, 0.375, 0.1367], ["Ge", 0.125, 0.625, 0.1367], ["Ge", 0.375, 0.875, 0.1367], ["Ge", 0.625, 0.125, 0.1367], ["Ge", 0.875, 0.375, 0.1367], ["Ge", 0.625, 0.625, 0.1367], ["Ge", 0.875, 0.875, 0.1367], ["Ge", 0.0109, 0.9911, 0.0915], ["Ge", 0.2474, 0.2548, 0.0895], ["Ge", 0.9963, 0.5044, 0.0927], ["Ge", 0.2537, 0.7504, 0.0928], ["Ge", 0.492, 0.0093, 0.0923], ["Ge", 0.7544, 0.2468, 0.0951], ["Ge", 0.5123, 0.4864, 0.0904], ["Ge", 0.7435, 0.7547, 0.0923], ["Ge", 0.1173, 0.3806, 0.0485], ["Sn", 0.38, 0.1382, 0.0357], ["Ge", 0.1448, 0.8806, 0.0455], ["Sn", 0.3826, 0.6202, 0.0457], ["Ge", 0.6444, 0.3599, 0.0456], ["Sn", 0.882, 0.1235, 0.0468], ["Ge", 0.6136, 0.8808, 0.0523], ["Sn", 0.8749, 0.6357, 0.0419], ["Ge", 0.9888, 0.2748, 0.0007], ["Ge", 0.2724, 0.9797, 0.9897], ["Ge", 0.0425, 0.7429, 0.0005], ["Ge", 0.2228, 0.5156, 0.0034], ["Ge", 0.5695, 0.2129, 0.9923], ["Ge", 0.7359, 0.9945, 0.0072], ["Ge", 0.4852, 0.7807, 0.0029], ["Ge", 0.7768, 0.468, 0.9982], ["Hf", 0.8493, 0.065, 0.7634], ["O", 0.3719, 0.9609, 0.822], ["O", 0.3914, 0.5401, 0.7948], ["O", 0.9485, 0.9629, 0.4889], ["O", 0.8702, 0.4389, 0.8017], ["Hf", 0.1754, 0.5835, 0.5315], ["O", 0.5691, 0.7347, 0.9612], ["O", 0.8011, 0.0297, 0.9], ["Hf", 0.2659, 0.0619, 0.7915], ["O", 0.2176, 0.8187, 0.8576], ["Hf", 0.3551, 0.1637, 0.7053], ["O", 0.0636, 0.2013, 0.962], ["Hf", 0.8378, 0.1538, 0.8566], ["O", 0.5466, 0.8486, 0.7306], ["O", 0.8693, 0.3738, 0.5919], ["O", 0.7423, 0.4906, 0.731], ["O", 0.7833, 0.6669, 0.7915], ["O", 0.2193, 0.2751, 0.8915], ["O", 0.0418, 0.4371, 0.5092], ["O", 0.7402, 0.0719, 0.4826], ["Hf", 0.0966, 0.4749, 0.6998], ["Si", 0.6483, 0.2874, 0.8996], ["Hf", 0.3336, 0.9621, 0.8807], ["Hf", 0.2557, 0.4534, 0.9013], ["O", 0.1795, 0.7381, 0.6294], ["O", 0.7742, 0.5414, 0.6476], ["O", 0.9769, 0.0097, 0.7239], ["O", 0.5249, 0.9523, 0.5072], ["O", 0.6495, 0.6353, 0.4693], ["O", 0.1257, 0.6082, 0.8217], ["O", 0.6428, 0.1637, 0.8773], ["O", 0.3951, 0.1327, 0.8836], ["O", 0.7481, 0.0413, 0.7065], ["O", 0.3903, 0.7847, 0.6654], ["O", 0.113, 0.0649, 0.6466], ["Hf", 0.9595, 0.6162, 0.8028], ["O", 0.4808, 0.9129, 0.9046], ["O", 0.7599, 0.2501, 0.7009], ["Hf", 0.9724, 0.0545, 0.6067], ["O", 0.8219, 0.9813, 0.5551], ["O", 0.2676, 0.5337, 0.6835], ["O", 0.1815, 0.8639, 0.6998], ["O", 0.4055, 0.2377, 0.6543], ["O", 0.5241, 0.0787, 0.6045], ["O", 0.6252, 0.4738, 0.8031], ["O", 0.6309, 0.9634, 0.8322], ["Hf", 0.6246, 0.9911, 0.8901], ["O", 0.8115, 0.9024, 0.9742], ["O", 0.8187, 0.0079, 0.634], ["O", 0.3519, 0.0008, 0.6667], ["O", 0.6894, 0.6833, 0.7035], ["Hf", 0.9984, 0.6465, 0.9076], ["O", 0.5663, 0.8487, 0.578], ["O", 0.309, 0.7552, 0.7659], ["O", 0.9184, 0.0243, 0.8197], ["O", 0.7034, 0.5141, 0.9536], ["O", 0.7247, 0.8227, 0.887], ["Hf", 0.0637, 0.9107, 0.8391], ["O", 0.3892, 0.0298, 0.745], ["O", 0.4812, 0.3524, 0.5759], ["O", 0.1849, 0.4476, 0.7506], ["O", 0.6195, 0.3877, 0.6505], ["Hf", 0.5359, 0.2478, 0.6179], ["O", 0.8899, 0.5704, 0.8652], ["O", 0.2828, 0.573, 0.583], ["O", 0.8918, 0.7862, 0.7051], ["O", 0.0079, 0.6044, 0.6613], ["O", 0.1348, 0.9494, 0.7817], ["Hf", 0.0611, 0.1729, 0.6975], ["Hf", 0.6256, 0.6015, 0.7611], ["Hf", 0.7061, 0.8622, 0.7101], ["O", 0.1245, 0.319, 0.6779], ["O", 0.8299, 0.2907, 0.4985], ["Hf", 0.8852, 0.8812, 0.9188], ["O", 0.0336, 0.7956, 0.9489], ["O", 0.2477, 0.7403, 0.5147], ["O", 0.9997, 0.1723, 0.5634], ["Hf", 0.2731, 0.6846, 0.8211], ["O", 0.3374, 0.8872, 0.5889], ["O", 0.0478, 0.8955, 0.6041], ["Hf", 0.039, 0.8561, 0.735], ["Si", 0.3323, 0.2393, 0.8613], ["O", 0.1259, 0.6153, 0.4684], ["O", 0.3684, 0.8611, 0.9816], ["O", 0.7848, 0.32, 0.8861], ["O", 0.5647, 0.7151, 0.8043], ["O", 0.8359, 0.76, 0.6076], ["O", 0.8871, 0.3734, 0.9782], ["O", 0.4857, 0.5866, 0.6219], ["O", 0.4012, 0.3057, 0.7357], ["O", 0.7831, 0.2042, 0.7956], ["Hf", 0.378, 0.8614, 0.7241], ["Hf", 0.4773, 0.932, 0.6261], ["O", 0.5343, 0.4479, 0.5019], ["O", 0.1034, 0.5142, 0.9026], ["Hf", 0.6018, 0.5518, 0.6638], ["Hf", 0.8594, 0.6079, 0.699], ["Hf", 0.9421, 0.3191, 0.5422], ["O", 0.7651, 0.9032, 0.7696], ["O", 0.2019, 0.1432, 0.7321], ["Hf", 0.2083, 0.9098, 0.6391], ["O", 0.999, 0.7867, 0.7911], ["O", 0.9185, 0.4144, 0.6956], ["Hf", 0.7309, 0.8844, 0.5979], ["Hf", 0.6857, 0.6674, 0.9255], ["O", 0.9556, 0.2177, 0.7455], ["O", 0.8521, 0.6902, 0.9374], ["O", 0.6359, 0.8892, 0.6524], ["O", 0.3493, 0.5915, 0.8733], ["Si", 0.7821, 0.1279, 0.6666], ["O", 0.9693, 0.7817, 0.8702], ["O", 0.9851, 0.2105, 0.8735], ["O", 0.9175, 0.1783, 0.6553], ["O", 0.3017, 0.2186, 0.8135], ["O", 0.9888, 0.5809, 0.7429], ["Hf", 0.1041, 0.1351, 0.9066], ["O", 0.1802, 0.0506, 0.8533], ["O", 0.3855, 0.3723, 0.8637], ["O", 0.0175, 0.9818, 0.8988], ["O", 0.6391, 0.5988, 0.8715], ["O", 0.1189, 0.615, 0.9816], ["O", 0.5917, 0.2898, 0.9453], ["O", 0.2927, 0.4524, 0.9601], ["Hf", 0.4904, 0.5096, 0.8458], ["Hf", 0.3502, 0.4632, 0.7396], ["O", 0.2946, 0.4702, 0.5139], ["Hf", 0.7993, 0.3638, 0.6483], ["O", 0.47, 0.6663, 0.5339], ["Hf", 0.0051, 0.7165, 0.6127], ["Hf", 0.6976, 0.8092, 0.82], ["Hf", 0.3221, 0.6386, 0.6389], ["O", 0.3711, 0.8553, 0.4691], ["O", 0.5037, 0.5493, 0.717], ["Hf", 0.4257, 0.8245, 0.5355], ["Si", 0.8153, 0.9681, 0.5048], ["Hf", 0.4312, 0.4996, 0.5495], ["O", 0.2338, 0.0146, 0.9378], ["O", 0.7588, 0.8409, 0.4955], ["O", 0.1166, 0.1256, 0.473], ["O", 0.6398, 0.0801, 0.9746], ["O", 0.7111, 0.2002, 0.63], ["O", 0.0362, 0.6236, 0.5653], ["Hf", 0.7583, 0.4662, 0.8487], ["O", 0.595, 0.3919, 0.8737], ["Hf", 0.8309, 0.3406, 0.7497]]}, "structure_after_r2scan": {"lattice_angstrom": [[11.592, 0.0, 0.0], [0.0, 11.592, 0.0], [0.0, 0.0, 32.146]], "sites_fractional": [["Ge", 0.0244, 0.0151, 0.4476], ["Ge", 0.2177, 0.2321, 0.4763], ["Ge", 0.0336, 0.4929, 0.4536], ["Ge", 0.2405, 0.7506, 0.4566], ["Ge", 0.4697, 0.9676, 0.4557], ["Ge", 0.7547, 0.2164, 0.4575], ["Ge", 0.5469, 0.519, 0.4574], ["Ge", 0.7218, 0.7549, 0.4521], ["Ge", 0.1465, 0.3547, 0.4078], ["Sn", 0.362, 0.1403, 0.4133], ["Ge", 0.1285, 0.8695, 0.4066], ["Sn", 0.3776, 0.6148, 0.4135], ["Ge", 0.6304, 0.3633, 0.4119], ["Sn", 0.8846, 0.1287, 0.4006], ["Ge", 0.612, 0.8781, 0.4033], ["Sn", 0.8757, 0.6215, 0.4123], ["Ge", 0.0126, 0.2631, 0.3587], ["Ge", 0.2501, 0.9986, 0.3628], ["Ge", 0.0015, 0.7505, 0.3623], ["Ge", 0.2486, 0.4947, 0.3624], ["Ge", 0.5025, 0.2523, 0.3632], ["Ge", 0.7436, 0.9956, 0.3603], ["Ge", 0.4955, 0.747, 0.3614], ["Ge", 0.7473, 0.4907, 0.3637], ["Ge", 0.125, 0.125, 0.317], ["Ge", 0.375, 0.375, 0.317], ["Ge", 0.125, 0.625, 0.317], ["Ge", 0.375, 0.875, 0.317], ["Ge", 0.625, 0.125, 0.317], ["Ge", 0.875, 0.375, 0.317], ["Ge", 0.625, 0.625, 0.317], ["Ge", 0.875, 0.875, 0.317], ["Ge", 0.0041, 0.9959, 0.2734], ["Ge", 0.2459, 0.2541, 0.2734], ["Ge", 0.0041, 0.4959, 0.2734], ["Ge", 0.2459, 0.7541, 0.2734], ["Ge", 0.5041, 0.9959, 0.2734], ["Ge", 0.7459, 0.2541, 0.2734], ["Ge", 0.5041, 0.4959, 0.2734], ["Ge", 0.7459, 0.7541, 0.2734], ["Ge", 0.125, 0.375, 0.2269], ["Sn", 0.375, 0.125, 0.2269], ["Ge", 0.125, 0.875, 0.2269], ["Sn", 0.375, 0.625, 0.2269], ["Ge", 0.625, 0.375, 0.2269], ["Sn", 0.875, 0.125, 0.2269], ["Ge", 0.625, 0.875, 0.2269], ["Sn", 0.875, 0.625, 0.2269], ["Ge", 0.0041, 0.2541, 0.1803], ["Ge", 0.2459, 0.9959, 0.1803], ["Ge", 0.0041, 0.7541, 0.1803], ["Ge", 0.2459, 0.4959, 0.1803], ["Ge", 0.5041, 0.2541, 0.1803], ["Ge", 0.7459, 0.9959, 0.1803], ["Ge", 0.5041, 0.7541, 0.1803], ["Ge", 0.7459, 0.4959, 0.1803], ["Ge", 0.125, 0.125, 0.1367], ["Ge", 0.375, 0.375, 0.1367], ["Ge", 0.125, 0.625, 0.1367], ["Ge", 0.375, 0.875, 0.1367], ["Ge", 0.625, 0.125, 0.1367], ["Ge", 0.875, 0.375, 0.1367], ["Ge", 0.625, 0.625, 0.1367], ["Ge", 0.875, 0.875, 0.1367], ["Ge", 0.0077, 0.9929, 0.0921], ["Ge", 0.2438, 0.2567, 0.0902], ["Ge", 0.9939, 0.5069, 0.0929], ["Ge", 0.2495, 0.7525, 0.0919], ["Ge", 0.4889, 0.0111, 0.093], ["Ge", 0.7504, 0.2499, 0.0957], ["Ge", 0.5107, 0.4884, 0.0921], ["Ge", 0.7429, 0.7551, 0.092], ["Ge", 0.1125, 0.3817, 0.049], ["Sn", 0.3694, 0.1363, 0.0356], ["Ge", 0.1317, 0.8785, 0.0439], ["Sn", 0.3845, 0.6209, 0.0462], ["Ge", 0.6377, 0.3634, 0.0468], ["Sn", 0.8768, 0.1255, 0.0481], ["Ge", 0.6099, 0.8826, 0.0533], ["Sn", 0.8719, 0.6349, 0.0398], ["Ge", 0.9762, 0.2795, 0.0028], ["Ge", 0.2567, 0.9804, 0.9906], ["Ge", 0.0382, 0.7376, 0.9967], ["Ge", 0.2271, 0.5125, 0.0061], ["Ge", 0.5551, 0.2205, 0.9949], ["Ge", 0.7272, 0.0022, 0.0092], ["Ge", 0.4776, 0.7876, 0.0045], ["Ge", 0.7646, 0.4704, 0.9989], ["Hf", 0.8163, 0.0754, 0.7617], ["O", 0.3378, 0.9743, 0.8212], ["O", 0.3533, 0.5493, 0.7953], ["O", 0.9374, 0.9624, 0.4887], ["O", 0.8302, 0.4453, 0.7999], ["Hf", 0.1535, 0.5936, 0.5296], ["O", 0.5588, 0.7471, 0.9611], ["O", 0.7725, 0.024, 0.8987], ["Hf", 0.229, 0.0724, 0.791], ["O", 0.1829, 0.8242, 0.8553], ["Hf", 0.3228, 0.1713, 0.7051], ["O", 0.0445, 0.2012, 0.9638], ["Hf", 0.7987, 0.1532, 0.8568], ["O", 0.5094, 0.8622, 0.7272], ["O", 0.8422, 0.3842, 0.5907], ["O", 0.7055, 0.4996, 0.7294], ["O", 0.7522, 0.6762, 0.7894], ["O", 0.1742, 0.2832, 0.8912], ["O", 0.027, 0.4458, 0.5081], ["O", 0.7303, 0.0746, 0.4807], ["Hf", 0.0624, 0.4861, 0.6988], ["Si", 0.6115, 0.2871, 0.8999], ["Hf", 0.2986, 0.969, 0.8797], ["Hf", 0.2137, 0.4589, 0.9038], ["O", 0.1493, 0.7462, 0.6279], ["O", 0.739, 0.5504, 0.6463], ["O", 0.9444, 0.0193, 0.7226], ["O", 0.5063, 0.9625, 0.5078], ["O", 0.6402, 0.6372, 0.4698], ["O", 0.0711, 0.6141, 0.8348], ["O", 0.6102, 0.1586, 0.8818], ["O", 0.3503, 0.1415, 0.8845], ["O", 0.716, 0.0502, 0.7043], ["O", 0.3566, 0.7899, 0.6655], ["O", 0.0819, 0.0743, 0.6451], ["Hf", 0.917, 0.6205, 0.8007], ["O", 0.4445, 0.9172, 0.9033], ["O", 0.7254, 0.2586, 0.6988], ["Hf", 0.9419, 0.0638, 0.6046], ["O", 0.8061, 0.9893, 0.5543], ["O", 0.2337, 0.5412, 0.6819], ["O", 0.1493, 0.8724, 0.6983], ["O", 0.3759, 0.2448, 0.6544], ["O", 0.4941, 0.0841, 0.6057], ["O", 0.5839, 0.4837, 0.8026], ["O", 0.6047, 0.9736, 0.8323], ["Hf", 0.5946, 0.9842, 0.8908], ["O", 0.8024, 0.9103, 0.9758], ["O", 0.7876, 0.0179, 0.6319], ["O", 0.3202, 0.0071, 0.6659], ["O", 0.6547, 0.6927, 0.703], ["Hf", 0.9679, 0.6475, 0.8985], ["O", 0.5377, 0.8556, 0.5776], ["O", 0.2676, 0.7599, 0.7667], ["O", 0.8837, 0.03, 0.8183], ["O", 0.6857, 0.5175, 0.9556], ["O", 0.6873, 0.8212, 0.8857], ["Hf", 0.0281, 0.9178, 0.8373], ["O", 0.3513, 0.036, 0.7445], ["O", 0.4448, 0.3573, 0.5751], ["O", 0.1488, 0.4711, 0.7513], ["O", 0.5859, 0.3951, 0.6492], ["Hf", 0.5036, 0.2552, 0.6169], ["O", 0.8422, 0.5728, 0.8638], ["O", 0.2552, 0.5802, 0.5814], ["O", 0.8593, 0.7951, 0.7041], ["O", 0.9752, 0.6141, 0.6597], ["O", 0.0981, 0.9613, 0.7804], ["Hf", 0.0285, 0.1805, 0.696], ["Hf", 0.5906, 0.6109, 0.7604], ["Hf", 0.6709, 0.8711, 0.7087], ["O", 0.0912, 0.3296, 0.6783], ["O", 0.8131, 0.2985, 0.4982], ["Hf", 0.8588, 0.8799, 0.9185], ["O", 0.0184, 0.7771, 0.9437], ["O", 0.2266, 0.751, 0.5127], ["O", 0.9761, 0.1845, 0.5625], ["Hf", 0.2259, 0.684, 0.8217], ["O", 0.3098, 0.8937, 0.5882], ["O", 0.0173, 0.9041, 0.603], ["Hf", 0.0073, 0.8655, 0.7334], ["Si", 0.2882, 0.2475, 0.8618], ["O", 0.1132, 0.6212, 0.4649], ["O", 0.3612, 0.8689, 0.9842], ["O", 0.7467, 0.3218, 0.8855], ["O", 0.5393, 0.7323, 0.8016], ["O", 0.807, 0.7687, 0.6057], ["O", 0.8713, 0.3723, 0.9794], ["O", 0.455, 0.5939, 0.6211], ["O", 0.3605, 0.3167, 0.7356], ["O", 0.7496, 0.2118, 0.7947], ["Hf", 0.3389, 0.8676, 0.7241], ["Hf", 0.4485, 0.937, 0.6268], ["O", 0.5215, 0.4551, 0.5043], ["O", 0.0611, 0.5144, 0.9148], ["Hf", 0.5685, 0.5579, 0.6637], ["Hf", 0.8252, 0.6183, 0.697], ["Hf", 0.922, 0.3325, 0.5422], ["O", 0.7334, 0.9133, 0.7676], ["O", 0.1682, 0.1528, 0.731], ["Hf", 0.178, 0.9186, 0.6373], ["O", 0.9776, 0.7861, 0.7883], ["O", 0.8831, 0.4242, 0.6937], ["Hf", 0.7032, 0.8934, 0.5956], ["Hf", 0.6611, 0.6649, 0.9241], ["O", 0.9211, 0.2275, 0.7434], ["O", 0.8266, 0.6972, 0.9332], ["O", 0.6098, 0.8941, 0.6503], ["O", 0.3048, 0.5957, 0.8727], ["Si", 0.7502, 0.1365, 0.6643], ["O", 0.9233, 0.7928, 0.8646], ["O", 0.9438, 0.2047, 0.8774], ["O", 0.8856, 0.1876, 0.6536], ["O", 0.2601, 0.229, 0.8136], ["O", 0.951, 0.5852, 0.7417], ["Hf", 0.0708, 0.1351, 0.9077], ["O", 0.1435, 0.0569, 0.8528], ["O", 0.3425, 0.3789, 0.8652], ["O", 0.992, 0.9783, 0.9002], ["O", 0.5948, 0.5902, 0.8737], ["O", 0.1447, 0.6307, 0.988], ["O", 0.5636, 0.2969, 0.9469], ["O", 0.2772, 0.4498, 0.959], ["Hf", 0.449, 0.509, 0.8466], ["Hf", 0.3144, 0.4754, 0.7389], ["O", 0.2762, 0.4834, 0.5108], ["Hf", 0.767, 0.3729, 0.6462], ["O", 0.4466, 0.6754, 0.5326], ["Hf", 0.9764, 0.7255, 0.6102], ["Hf", 0.6723, 0.8211, 0.8184], ["Hf", 0.2905, 0.6458, 0.6377], ["O", 0.3599, 0.859, 0.467], ["O", 0.4678, 0.5592, 0.7168], ["Hf", 0.4025, 0.8328, 0.535], ["Si", 0.804, 0.9723, 0.5041], ["Hf", 0.4077, 0.5084, 0.5487], ["O", 0.2077, 0.0114, 0.9395], ["O", 0.7451, 0.8448, 0.4964], ["O", 0.122, 0.1094, 0.4726], ["O", 0.6298, 0.0906, 0.9783], ["O", 0.6804, 0.2095, 0.6275], ["O", 0.0118, 0.6354, 0.5624], ["Hf", 0.7163, 0.4629, 0.847], ["O", 0.5534, 0.3796, 0.8696], ["Hf", 0.7956, 0.3487, 0.7472]]}, "definitions": "The barrier for holes is the channel's valence edge less the insulator's, and that for electrons is the insulator's conduction edge less the channel's. By our own rule, the glass's valence edge passes over one filled level for every 20 anions, which in oxides usually puts it 0.2 to 0.7 eV under the highest, and with nitrogen can put it further. Its conduction edge passes over up to as many empty levels that are spread over fewer than ten atoms.", "notes_on_the_results": {"caveats": ["The channel has next to no gap in this calculation, and any that the real one has would lower the barrier for electrons."]}, "run_times": ["r²SCAN and HSE06 on the channel's crystal in our DFT code (8 atoms): 55 s on 16 vCPUs (Intel Xeon).", "melt, quench and vibrations of the glass with PET-MAD, 6 runs (99 atoms): 1,576 to 2,757 s each on 4 vCPUs (AMD EPYC).", "r²SCAN relaxation of the glass in our DFT code, 6 runs (99 atoms): 158 to 299 s each on 16 vCPUs (AMD EPYC, Intel Xeon).", "levels of the glass in our DFT code, once with HSE06 and twice with dielectric-dependent PBE0, 6 runs (99 atoms): 419 to 753 s each on 16 vCPUs (AMD EPYC, Intel Xeon).", "melt and quench of the insulator on the channel with PET-MAD, 10 runs (233 atoms): 817 to 1,363 s each on 16 vCPUs (AMD EPYC, Intel Xeon).", "r²SCAN relaxation of the stack in our DFT code, 10 runs (233 atoms): 381 to 1,244 s each on 16 vCPUs (AMD EPYC, Intel Xeon)."]}